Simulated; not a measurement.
{"formula": "AgMg2AlS4", "space_group": "I-42m", "property": "Raman spectrum", "method": {"name": "harmonic modes at Γ, from force constants, Born charges and Raman tensors by perturbation theory in r²SCAN, with Placzek's formula for a powder's areas at 532 nm and 300 K, off resonance", "program": "The DFT code, with our own scripts for the modes, their symmetries and their areas", "known_error": "In our tests on 40 insulators, half of 110 measured Raman lines were met within 1.4%, and nine in ten within 7%; the line of largest area was the one that is measured strongest in 8 of 10 crystals (whose spectra we took from memory), and no efficiency was set against a measured one."}, "notes": ["Strongest means of largest area. Widths aren't calculated, and a narrow line may stand taller.", "Only a few kinds of bond are examined in naming a mode's motion, so it may also stretch others.", "The remaining notes are on the crystal's structure and ground state.", "r²SCAN puts Cu's and Ag's filled d levels too high, so such a compound's gap is typically 0.6 to 1.1 eV too narrow, and can close."], "caution": "Some of these results are doubtful; see the notes after them.", "structure": {"cell": {"a": 5.718, "c": 10.754}, "sites": [["Ag", "2a", 0, 0, 0], ["Mg", "4d", 0, 0.5, 0.25], ["Al", "2b", 0, 0, 0.5], ["S", "8i", 0.2264, 0.2264, 0.3772]], "relaxed_in": "r²SCAN", "starting_structure": "a calculated one, made by putting other elements into a structure from the Materials Project or the Crystallography Open Database and relaxing it with the learned potential PET-OMat"}, "values": {"lines_allowed_by_symmetry": 14, "strongest_line_cm-1": 253, "strongest_line_percent_of_area": 25, "strongest_line_efficiency_1e-9_per_cm_per_sr": 97, "total_efficiency_1e-9_per_cm_per_sr": 380, "lines": [{"frequency_cm-1": 64, "symmetry": "E", "area_percent_of_strongest": 76, "kinetic_energy_and_motion": "Ag 50%, S 29%, Mg 20%"}, {"frequency_cm-1": 67, "symmetry": "B2", "area_percent_of_strongest": 93, "kinetic_energy_and_motion": "Ag 62%, S 20%"}, {"frequency_cm-1": 146, "symmetry": "B1", "area_percent_of_strongest": "<1", "kinetic_energy_and_motion": "Mg 62%, S 38%"}, {"frequency_cm-1": 177, "symmetry": "E", "area_percent_of_strongest": 4, "kinetic_energy_and_motion": "S 45%, Mg 27%, Al 25%"}, {"frequency_cm-1": 193, "symmetry": "E", "area_percent_of_strongest": 30, "kinetic_energy_and_motion": "S 70%, Mg 17%"}, {"frequency_cm-1": 237, "symmetry": "B2", "area_percent_of_strongest": 28, "kinetic_energy_and_motion": "S 82%"}, {"frequency_cm-1": 253, "symmetry": "A1", "area_percent_of_strongest": 100, "kinetic_energy_and_motion": "S 100%"}, {"frequency_cm-1": 323, "symmetry": "B2", "area_percent_of_strongest": "<1", "kinetic_energy_and_motion": "Mg 77%, S 18%"}, {"frequency_cm-1": 326, "symmetry": "E", "area_percent_of_strongest": 1, "kinetic_energy_and_motion": "Mg 72%, S 25%"}, {"frequency_cm-1": 345, "symmetry": "B1", "area_percent_of_strongest": 2, "kinetic_energy_and_motion": "S 62%, Mg 38%"}, {"frequency_cm-1": 349, "symmetry": "E", "area_percent_of_strongest": "<1", "kinetic_energy_and_motion": "S 51%, Mg 49%"}, {"frequency_cm-1": 351, "symmetry": "A1", "area_percent_of_strongest": 54, "kinetic_energy_and_motion": "S 100%"}, {"frequency_cm-1": 430, "symmetry": "E", "area_percent_of_strongest": 1, "kinetic_energy_and_motion": "Al 60%, S 40%; stretches Al–S"}, {"frequency_cm-1": 436, "symmetry": "B2", "area_percent_of_strongest": 2, "kinetic_energy_and_motion": "Al 60%, S 40%; stretches Al–S"}], "optical_modes_by_where_symmetry_allows_them": {"Raman": "2A1 + 2B1", "Raman and infrared": "4B2 + 6E", "neither Raman nor infrared": "A2"}, "mean_electronic_permittivity": 4.44}, "ground_state": {"method": "r²SCAN", "program": "dft", "energy_above_hull_meV_per_atom": 9, "magnetic_order": "none"}, "notes_on_the_results": {"notes": ["The line at 67 cm⁻¹ is 93% as strong as the strongest, so a small error could make them change places.", "In the vibration at 253 cm⁻¹, with the largest move of an atom taken as 0.1 Å, the first-order changes of length include +0.04 Å for Mg–S (2.45 Å long) and −0.10 Å for Ag–S (2.58 Å long).", "Polar modes are given at their transverse frequencies, with only the Raman area that is scattered within about 15 cm⁻¹ of those. Their longitudinal and oblique waves scatter at other frequencies, up to 478 cm⁻¹, and are left out of the lines, the total and the shares.", "A separate calculation of its harmonic spectrum, by frozen waves, found no imaginary mode at its own wavevectors."]}, "run_times": {"this_property": ["r²SCAN DFPT Γ-point phonons, permittivity and Born charges with their ground state (8 atoms, 75 k-points, further k-points of its own for the field's response): 20 s on 16 vCPUs (AMD EPYC).", "r²SCAN DFPT Raman tensors and χ⁽²⁾ with their ground state (8 atoms, 3×3×3 k-mesh, 5×5×5 k-mesh for the density and further k-points of its own for the field's response): 65 s on 16 vCPUs (AMD EPYC).", "Together these used 23 vCPU-minutes."]}}